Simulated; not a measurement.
{"formula": "KN3", "space_group": "I4/mcm", "property": "the electronic and static permittivities, Born charges and optical vibrations at Γ", "method": {"name": "the dielectric response, starting from the crystal as relaxed in HSE06+D3", "program": "our DFT code", "run_in": "HSE06+D3", "as_run": ["Our DFT code calculated the response to a field and the vibrations at Γ by perturbation theory in HSE06+D3, for the relaxed crystal."], "by_quantity": ["birefringence: HSE06+D3, of the electrons alone, at long wavelengths; in size", "refractive index: HSE06+D3, of the electrons alone, at long wavelengths"], "in_general": "Perturbation theory gives the electronic permittivity and, except in most magnets, the Born charges. Where it can't take the ground state's functional, another stands in. Harmonic vibrations give the ions' part. Against measurements, r²SCAN's electronic permittivity was typically 5% off (HSE06's 2%), at worst 31% high or 66% low, and the top frequency 3%. Across 120 crystals, r²SCAN's static permittivity was typically 4% off below 20, and 21% above. Our DFT code gives the electrons' response and force constants. A repeat uses VASP. Our own scripts take slopes where runs give only forces or Berry phases, impose symmetry and sum rules, find the modes, and apply Gonze and Lee's formulas."}, "notes": ["Our DFT code calculated the response to a field and the vibrations at Γ by perturbation theory in HSE06+D3, for the relaxed crystal."], "values": {"electronic_permittivity": 2.48, "static_permittivity": 5.2, "refractive_index": 1.576, "birefringence": 0.227, "lowest_optical_vibration_at_Γ_in_cm⁻¹": 110, "highest_vibration_at_Γ_without_the_longitudinal_shift_in_cm⁻¹": 2162, "highest_vibration_at_Γ_with_the_longitudinal_shift_in_cm⁻¹": 2234}, "structure": {"cell": {"a": 6.056, "c": 6.959}, "sites": [["K", "4a", 0, 0, 0.25], ["N", "4d", 0, 0.5, 0], ["N", "8h", 0.1362, 0.6362, 0]], "relaxed_in": "HSE06+D3", "starting_structure": "a measured one from the Crystallography Open Database"}, "notes_on_the_results": {"notes": ["Electronic permittivity ε∞, with the ions held: 2.71 in the plane of a and b and 2.02 along c, with a mean of 2.48. Well below the gap and above the vibrations, the mean gives a refractive index of 1.576, and the birefringence is 0.227, with the lower index for a field along c.", "Born charges in e, as means over directions: K +1.21, N1 +1.37 (principal values −0.04, +0.02 and +4.13), N2 −1.29 (principal values −2.67, −0.64 and −0.56).", "Static permittivity, with the ions free and the cell held: 5.61 in the plane of a and b and 4.40 along c, with a mean of 5.21. Of the 2.73 that the ions add to the mean, 1.45 comes from the vibration at 143 cm⁻¹ (kinetic energy 63% N and 37% K), 0.79 from that at 145 cm⁻¹ (52% K and 48% N) and 0.35 from that at 177 cm⁻¹ (85% N and 15% K). The polar vibrations' mean frequency, weighted by what each adds and taken over inverse squares, is 152 cm⁻¹.", "Optical vibrations at Γ, without the longitudinal shift, in cm⁻¹: 110 (×2), 112, 143* (×2), 145*, 152, 160 (×2), 169, 177* (×2), 222, 687*, 694* (×2), 695, 1423, 1425, 2162* (×2). Those marked * are infrared-active. The lowest one's kinetic energy is 84% K and 16% N, and the highest one's 100% N. With the field that a long polar wave brings, the highest frequency in any direction is 2234 cm⁻¹."]}, "run_times": {"this_calculation": ["Our DFT code, HSE06+D3 DFPT Γ-point phonons with their ground state (8 atoms, 4×4×4 k-mesh): 2.2 min on 16 vCPUs (AMD EPYC).", "Our DFT code, HSE06 single point (8 atoms, 3×3×3 k-mesh): 5 s on 16 vCPUs (AMD EPYC).", "Our DFT code, HSE06 DFPT permittivity and Born charges with their ground state (8 atoms, 3×3×3 k-mesh, 4×4×4 k-mesh for the field's response in a reduced basis, 3×3×3 k-mesh for the exact exchange in that response): 3.5 min on 16 vCPUs (AMD EPYC).", "Together these used 92 vCPU-minutes."]}}